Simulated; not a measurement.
{"formula": "Cu3VS4", "space_group": "P-43m", "property": "optical phonons", "units": {"highest phonon at Γ without LO–TO splitting": "cm⁻¹", "highest phonon at Γ with LO–TO splitting": "cm⁻¹", "TO phonon at Γ": "cm⁻¹", "LO phonon at Γ": "cm⁻¹"}, "notes": ["The starting structure is a measured one from the Crystallography Open Database, with 8 atoms in the primitive cell.", "The ground states with a U are in PBE+U (U = 2.4 eV on V).", "A method without structure_from relaxed the crystal itself. Its time sums all of its runs on this crystal, with any search of magnetic orders. A method with structure_from starts from that ground state, whose runs its time leaves out, and so does one with relaxed_again_from, which then relaxes the crystal by its own method. Runs on elements and free atoms, which many crystals share, are mostly left out too. Machines differ, so like runs' times can differ severalfold. K-points are counted before symmetry."], "notes_on_several_methods": [{"methods": ["B3LYP", "HSE06", "HSE06+D3", "HSEsol", "PBE0", "r²SCAN0", "r²SCANh"], "note": "The force constants come from a coarser k-mesh than usual, and are corrected by the change that r²SCAN shows between the two."}], "calculated": {"learned potentials": [{"method": "PET-MAD, harmonic, on a structure that the potential relaxed and DFT didn't", "program": "the learned potential PET-MAD", "relaxed_again_from": "r²SCAN", "calculation": "harmonic phonons in a learned potential", "values": {"highest phonon at Γ without LO–TO splitting": 431}, "vCPU_hours": 0.051, "longest_run": "phonopy, phonon spectrum and thermal properties from given force constants (8 atoms): 2 s on 4 vCPUs (Intel Xeon)"}, {"method": "PET-OMAD, harmonic, on a structure that the potential relaxed and DFT didn't", "program": "the learned potential PET-OMAD", "relaxed_again_from": "r²SCAN", "calculation": "harmonic phonons in a learned potential", "values": {"highest phonon at Γ without LO–TO splitting": 440}, "vCPU_hours": 0.058, "longest_run": "phonopy, phonon spectrum and thermal properties from given force constants (8 atoms): 2 s on 4 vCPUs (Intel Xeon)"}, {"method": "PET-OMat, harmonic, on a structure that the potential relaxed and DFT didn't", "program": "the learned potential PET-OMat", "relaxed_again_from": "r²SCAN", "calculation": "harmonic phonons in a learned potential", "values": {"highest phonon at Γ without LO–TO splitting": 437}, "vCPU_hours": 0.046, "longest_run": "phonopy, phonon spectrum and thermal properties from given force constants (8 atoms): 2 s on 4 vCPUs (Intel Xeon)"}], "the local density approximation": [{"method": "LDA", "program": "our DFT code", "structure_from": "LDA", "calculation": "lattice dynamics at Γ", "values": {"highest phonon at Γ without LO–TO splitting": 460}, "vCPU_hours": 0.12, "longest_run": "Our DFT code, LDA DFPT Γ-point phonons with their ground state (8 atoms, 256 k-points): 27 s on 16 vCPUs (Intel Xeon)"}, {"method": "LDA", "program": "our DFT code", "structure_from": "LDA", "calculation": "the dielectric response", "qualified_as": {"TO phonon at Γ": "the highest polar mode's", "LO phonon at Γ": "the highest of several"}, "caution": "Some of these results are doubtful; see the notes after them.", "values": {"highest phonon at Γ with LO–TO splitting": 465, "TO phonon at Γ": 460, "LO phonon at Γ": 465}, "vCPU_hours": 0.24, "longest_run": "Our DFT code, LDA DFPT Γ-point phonons, permittivity and Born charges with their ground state (8 atoms, 256 k-points, 256-point k-mesh for the field's response in a reduced basis, 600-point k-mesh for the sum of the electric susceptibility): 54 s on 16 vCPUs (AMD EPYC)", "notes_on_the_results": {"notes": ["In LDA, whose gaps are usually too narrow, the least direct gap is only 1.44 eV, so ε∞, which screens the LO–TO splitting, may be too large."]}}], "GGAs": [{"method": "AM05", "program": "VASP 6.6.1", "structure_from": "AM05", "calculation": "lattice dynamics at Γ", "values": {"highest phonon at Γ without LO–TO splitting": 453}}, {"method": "BLYP", "program": "our DFT code", "structure_from": "BLYP", "calculation": "lattice dynamics at Γ", "values": {"highest phonon at Γ without LO–TO splitting": 417}, "vCPU_hours": 0.091, "longest_run": "Our DFT code, BLYP DFPT Γ-point phonons with their ground state (8 atoms, 128 k-points): 82 s on 4 vCPUs (Intel Xeon)"}, {"method": "BLYP", "program": "our DFT code", "structure_from": "BLYP", "calculation": "the dielectric response", "qualified_as": {"TO phonon at Γ": "the highest polar mode's", "LO phonon at Γ": "the highest of several"}, "caution": "Some of these results are doubtful; see the notes after them.", "values": {"highest phonon at Γ with LO–TO splitting": 425, "TO phonon at Γ": 417, "LO phonon at Γ": 425}, "vCPU_hours": 0.12, "longest_run": "Our DFT code, BLYP DFPT Γ-point phonons, permittivity and Born charges with their ground state (8 atoms, 128 k-points, 128-point k-mesh for the field's response in a reduced basis, 432-point k-mesh for the sum of the electric susceptibility): 1.8 min on 4 vCPUs (AMD EPYC)", "notes_on_the_results": {"notes": ["In BLYP, whose gaps are usually too narrow, the least direct gap is only 1.20 eV, so ε∞, which screens the LO–TO splitting, may be too large."]}}, {"method": "PBE", "program": "our DFT code", "structure_from": "PBE", "calculation": "lattice dynamics at Γ", "values": {"highest phonon at Γ without LO–TO splitting": 436}, "vCPU_hours": 0.076, "longest_run": "Our DFT code, PBE DFPT Γ-point phonons with their ground state (8 atoms, 128 k-points): 68 s on 4 vCPUs (Intel Xeon)"}, {"method": "PBE", "program": "our DFT code", "structure_from": "PBE", "calculation": "the dielectric response", "qualified_as": {"TO phonon at Γ": "the highest polar mode's", "LO phonon at Γ": "the highest of several"}, "caution": "Some of these results are doubtful; see the notes after them.", "values": {"highest phonon at Γ with LO–TO splitting": 443, "TO phonon at Γ": 436, "LO phonon at Γ": 443}, "vCPU_hours": 0.21, "longest_run": "Our DFT code, PBE DFPT Γ-point phonons, permittivity and Born charges with their ground state (8 atoms, 128 k-points, 128-point k-mesh for the field's response in a reduced basis, 432-point k-mesh for the sum of the electric susceptibility): 3.2 min on 4 vCPUs (Intel Xeon)", "notes_on_the_results": {"notes": ["In PBE, whose gaps are usually too narrow, the least direct gap is only 1.33 eV, so ε∞, which screens the LO–TO splitting, may be too large."]}}, {"method": "PBEsol", "program": "our DFT code", "structure_from": "PBEsol", "calculation": "lattice dynamics at Γ", "values": {"highest phonon at Γ without LO–TO splitting": 451}, "vCPU_hours": 0.074, "longest_run": "Our DFT code, PBEsol DFPT Γ-point phonons with their ground state (8 atoms, 128 k-points): 67 s on 4 vCPUs (Intel Xeon)"}, {"method": "PBEsol", "program": "our DFT code", "structure_from": "PBEsol", "calculation": "the dielectric response", "qualified_as": {"TO phonon at Γ": "the highest polar mode's", "LO phonon at Γ": "the highest of several"}, "caution": "Some of these results are doubtful; see the notes after them.", "values": {"highest phonon at Γ with LO–TO splitting": 457, "TO phonon at Γ": 451, "LO phonon at Γ": 457}, "vCPU_hours": 0.1, "longest_run": "Our DFT code, PBEsol DFPT Γ-point phonons, permittivity and Born charges with their ground state (8 atoms, 128 k-points, 128-point k-mesh for the field's response in a reduced basis, 432-point k-mesh for the sum of the electric susceptibility): 93 s on 4 vCPUs (AMD EPYC)", "notes_on_the_results": {"notes": ["In PBEsol, whose gaps are usually too narrow, the least direct gap is only 1.41 eV, so ε∞, which screens the LO–TO splitting, may be too large."]}}, {"method": "PBEsol, harmonic, on the crystal relaxed again in that", "program": "our DFT code", "relaxed_again_from": "r²SCAN", "calculation": "harmonic phonons", "values": {"highest phonon at Γ without LO–TO splitting": 451, "highest phonon at Γ with LO–TO splitting": 457}, "vCPU_hours": 1.9, "longest_run": "Our DFT code, PBEsol DFPT permittivity and Born charges with their ground state (8 atoms, 128 k-points, 128-point k-mesh for the field's response in a reduced basis): 94 s on 4 vCPUs (Intel Xeon)"}, {"method": "revPBE", "program": "our DFT code", "structure_from": "revPBE", "calculation": "lattice dynamics at Γ", "values": {"highest phonon at Γ without LO–TO splitting": 431}, "vCPU_hours": 0.038, "longest_run": "Our DFT code, revPBE DFPT Γ-point phonons with their ground state (8 atoms, 128 k-points): 34 s on 4 vCPUs (AMD EPYC)"}, {"method": "revPBE", "program": "our DFT code", "structure_from": "revPBE", "calculation": "the dielectric response", "qualified_as": {"TO phonon at Γ": "the highest polar mode's", "LO phonon at Γ": "the highest of several"}, "caution": "Some of these results are doubtful; see the notes after them.", "values": {"highest phonon at Γ with LO–TO splitting": 438, "TO phonon at Γ": 431, "LO phonon at Γ": 438}, "vCPU_hours": 0.23, "longest_run": "Our DFT code, revPBE DFPT Γ-point phonons, permittivity and Born charges with their ground state (8 atoms, 128 k-points, 128-point k-mesh for the field's response in a reduced basis, 432-point k-mesh for the sum of the electric susceptibility): 3.4 min on 4 vCPUs (Intel Xeon)", "notes_on_the_results": {"notes": ["In revPBE, whose gaps are usually too narrow, the least direct gap is only 1.28 eV, so ε∞, which screens the LO–TO splitting, may be too large."]}}, {"method": "RPBE", "program": "our DFT code", "structure_from": "RPBE", "calculation": "lattice dynamics at Γ", "values": {"highest phonon at Γ without LO–TO splitting": 428}, "vCPU_hours": 0.052, "longest_run": "Our DFT code, RPBE DFPT Γ-point phonons with their ground state (8 atoms, 128 k-points): 47 s on 4 vCPUs (AMD EPYC)"}, {"method": "RPBE", "program": "our DFT code", "structure_from": "RPBE", "calculation": "the dielectric response", "qualified_as": {"TO phonon at Γ": "the highest polar mode's", "LO phonon at Γ": "the highest of several"}, "caution": "Some of these results are doubtful; see the notes after them.", "values": {"highest phonon at Γ with LO–TO splitting": 436, "TO phonon at Γ": 428, "LO phonon at Γ": 436}, "vCPU_hours": 0.23, "longest_run": "Our DFT code, RPBE DFPT Γ-point phonons, permittivity and Born charges with their ground state (8 atoms, 128 k-points, 128-point k-mesh for the field's response in a reduced basis, 432-point k-mesh for the sum of the electric susceptibility): 3.4 min on 4 vCPUs (Intel Xeon)", "notes_on_the_results": {"notes": ["In RPBE, whose gaps are usually too narrow, the least direct gap is only 1.26 eV, so ε∞, which screens the LO–TO splitting, may be too large."]}}], "GGAs with dispersion forces": [{"method": "BEEF-vdW", "program": "VASP 6.6.1", "structure_from": "BEEF-vdW", "calculation": "lattice dynamics at Γ", "values": {"highest phonon at Γ without LO–TO splitting": 428}}, {"method": "optB86b-vdW", "program": "VASP 6.6.1", "structure_from": "optB86b-vdW", "calculation": "lattice dynamics at Γ", "values": {"highest phonon at Γ without LO–TO splitting": 436}}, {"method": "optB88-vdW", "program": "VASP 6.6.1", "structure_from": "optB88-vdW", "calculation": "lattice dynamics at Γ", "values": {"highest phonon at Γ without LO–TO splitting": 428}}, {"method": "PBE+D3", "program": "our DFT code", "structure_from": "PBE+D3", "calculation": "lattice dynamics at Γ", "values": {"highest phonon at Γ without LO–TO splitting": 440}, "vCPU_hours": 0.072, "longest_run": "Our DFT code, PBE+D3 DFPT Γ-point phonons with their ground state (8 atoms, 128 k-points): 65 s on 4 vCPUs (Intel Xeon)"}, {"method": "PBE+D3", "program": "our DFT code", "structure_from": "PBE+D3", "calculation": "the dielectric response", "qualified_as": {"TO phonon at Γ": "the highest polar mode's", "LO phonon at Γ": "the highest of several"}, "caution": "Some of these results are doubtful; see the notes after them.", "values": {"highest phonon at Γ with LO–TO splitting": 447, "TO phonon at Γ": 440, "LO phonon at Γ": 447}, "vCPU_hours": 0.11, "longest_run": "Our DFT code, PBE+D3 DFPT Γ-point phonons, permittivity and Born charges with their ground state (8 atoms, 128 k-points, 128-point k-mesh for the field's response in a reduced basis, 896-point k-mesh for the sum of the electric susceptibility): 1.7 min on 4 vCPUs (AMD EPYC)", "notes_on_the_results": {"notes": ["In PBE+D3, whose gaps are usually too narrow, the least direct gap is only 1.41 eV, so ε∞, which screens the LO–TO splitting, may be too large."]}}, {"method": "rev-vdW-DF2", "program": "VASP 6.6.1", "structure_from": "rev-vdW-DF2", "calculation": "lattice dynamics at Γ", "values": {"highest phonon at Γ without LO–TO splitting": 435}}, {"method": "revPBE+D3", "program": "our DFT code", "structure_from": "revPBE+D3", "calculation": "lattice dynamics at Γ", "values": {"highest phonon at Γ without LO–TO splitting": 439}, "vCPU_hours": 0.12, "longest_run": "Our DFT code, revPBE+D3 DFPT Γ-point phonons with their ground state (8 atoms, 256 k-points): 27 s on 16 vCPUs (AMD EPYC)"}, {"method": "revPBE+D3", "program": "our DFT code", "structure_from": "revPBE+D3", "calculation": "the dielectric response", "qualified_as": {"TO phonon at Γ": "the highest polar mode's", "LO phonon at Γ": "the highest of several"}, "caution": "Some of these results are doubtful; see the notes after them.", "values": {"highest phonon at Γ with LO–TO splitting": 446, "TO phonon at Γ": 439, "LO phonon at Γ": 446}, "vCPU_hours": 0.48, "longest_run": "Our DFT code, revPBE+D3 DFPT Γ-point phonons, permittivity and Born charges with their ground state (8 atoms, 256 k-points, 256-point k-mesh for the field's response in a reduced basis, 600-point k-mesh for the sum of the electric susceptibility): 1.8 min on 16 vCPUs (Intel Xeon)", "notes_on_the_results": {"notes": ["In revPBE+D3, whose gaps are usually too narrow, the least direct gap is only 1.44 eV, so ε∞, which screens the LO–TO splitting, may be too large."]}}, {"method": "rVV10", "program": "VASP 6.6.1", "structure_from": "rVV10", "calculation": "lattice dynamics at Γ", "values": {"highest phonon at Γ without LO–TO splitting": 421}}, {"method": "vdW-DF-cx", "program": "VASP 6.6.1", "structure_from": "vdW-DF-cx", "calculation": "lattice dynamics at Γ", "values": {"highest phonon at Γ without LO–TO splitting": 441}}, {"method": "vdW-DF2", "program": "VASP 6.6.1", "structure_from": "vdW-DF2", "calculation": "lattice dynamics at Γ", "values": {"highest phonon at Γ without LO–TO splitting": 399}}, {"method": "vdW-DF3-opt2", "program": "VASP 6.6.1", "structure_from": "vdW-DF3-opt2", "calculation": "lattice dynamics at Γ", "values": {"highest phonon at Γ without LO–TO splitting": 436}}], "meta-GGAs": [{"method": "LAK", "program": "VASP 6.6.1", "structure_from": "LAK", "calculation": "lattice dynamics at Γ", "values": {"highest phonon at Γ without LO–TO splitting": 448}}, {"method": "MS2", "program": "VASP 6.6.1", "structure_from": "MS2", "calculation": "lattice dynamics at Γ", "values": {"highest phonon at Γ without LO–TO splitting": 451}}, {"method": "OFR2", "program": "VASP 6.6.1", "structure_from": "OFR2", "calculation": "lattice dynamics at Γ", "values": {"highest phonon at Γ without LO–TO splitting": 446}}, {"method": "revTPSS", "program": "VASP 6.6.1", "structure_from": "revTPSS", "calculation": "lattice dynamics at Γ", "values": {"highest phonon at Γ without LO–TO splitting": 444}}, {"method": "r²SCAN", "program": "our DFT code", "structure_from": "r²SCAN", "calculation": "lattice dynamics at Γ", "values": {"highest phonon at Γ without LO–TO splitting": 452}, "vCPU_hours": 0.15, "longest_run": "Our DFT code, r²SCAN DFPT Γ-point phonons with their ground state (8 atoms, 5×5×5 k-mesh): 33 s on 16 vCPUs (AMD EPYC)"}, {"method": "r²SCAN", "program": "our DFT code", "structure_from": "r²SCAN", "calculation": "the dielectric response", "qualified_as": {"TO phonon at Γ": "the highest polar mode's", "LO phonon at Γ": "the highest of several"}, "values": {"highest phonon at Γ with LO–TO splitting": 460, "TO phonon at Γ": 452, "LO phonon at Γ": 460}, "vCPU_hours": 0.18, "longest_run": "Our DFT code, r²SCAN DFPT Γ-point phonons, permittivity and Born charges with their ground state (8 atoms, 5×5×5 k-mesh, 6×6×6 k-mesh for the field's response in a reduced basis, 10×10×10 k-mesh for the sum of the electric susceptibility): 41 s on 16 vCPUs (AMD EPYC)"}, {"method": "r²SCAN", "program": "VASP 6.6.1", "structure_from": "r²SCAN", "calculation": "the dielectric response", "qualified_as": {"TO phonon at Γ": "the highest polar mode's", "LO phonon at Γ": "the highest of several"}, "notes": ["VASP calculated the response to a field from finite fields, and the vibrations at Γ from displacements in r²SCAN, for the crystal as our DFT code relaxed it."], "values": {"highest phonon at Γ with LO–TO splitting": 459, "TO phonon at Γ": 450, "LO phonon at Γ": 459}}, {"method": "r²SCAN+D3", "program": "our DFT code", "structure_from": "r²SCAN+D3", "calculation": "lattice dynamics at Γ", "values": {"highest phonon at Γ without LO–TO splitting": 453}, "vCPU_hours": 0.12, "longest_run": "Our DFT code, r²SCAN+D3 DFPT Γ-point phonons with their ground state (8 atoms, 5×5×5 k-mesh): 26 s on 16 vCPUs (AMD EPYC)"}, {"method": "r²SCAN+D3", "program": "our DFT code", "structure_from": "r²SCAN+D3", "calculation": "the dielectric response", "qualified_as": {"TO phonon at Γ": "the highest polar mode's", "LO phonon at Γ": "the highest of several"}, "values": {"highest phonon at Γ with LO–TO splitting": 461, "TO phonon at Γ": 453, "LO phonon at Γ": 461}, "vCPU_hours": 0.27, "longest_run": "Our DFT code, r²SCAN+D3 DFPT Γ-point phonons, permittivity and Born charges with their ground state (8 atoms, 5×5×5 k-mesh, 6×6×6 k-mesh for the field's response in a reduced basis, 10×10×10 k-mesh for the sum of the electric susceptibility): 61 s on 16 vCPUs (AMD EPYC)"}, {"method": "r²SCAN+D4", "program": "our DFT code", "structure_from": "r²SCAN+D4", "calculation": "lattice dynamics at Γ", "values": {"highest phonon at Γ without LO–TO splitting": 452}, "vCPU_hours": 0.093, "longest_run": "Our DFT code, r²SCAN+D4 finite-difference Γ-point phonons with their ground state (8 atoms, 5×5×5 k-mesh): 21 s on 16 vCPUs (Intel Xeon)"}, {"method": "r²SCAN+D4", "program": "our DFT code", "structure_from": "r²SCAN+D4", "calculation": "the dielectric response", "qualified_as": {"TO phonon at Γ": "the highest polar mode's", "LO phonon at Γ": "the highest of several"}, "values": {"highest phonon at Γ with LO–TO splitting": 461, "TO phonon at Γ": 452, "LO phonon at Γ": 461}, "vCPU_hours": 0.19, "longest_run": "Our DFT code, r²SCAN DFPT permittivity and Born charges with their ground state (8 atoms, 5×5×5 k-mesh, 6×6×6 k-mesh for the field's response in a reduced basis, 10×10×10 k-mesh for the sum of the electric susceptibility): 86 s on 4 vCPUs (AMD EPYC)"}, {"method": "r²SCAN+rVV10", "program": "our DFT code", "structure_from": "r²SCAN+rVV10", "calculation": "lattice dynamics at Γ", "values": {"highest phonon at Γ without LO–TO splitting": 451}, "vCPU_hours": 0.22, "longest_run": "Our DFT code, r²SCAN+rVV10 finite-difference Γ-point phonons with their ground state (8 atoms, 5×5×5 k-mesh): 50 s on 16 vCPUs (AMD EPYC)"}, {"method": "r²SCAN+rVV10", "program": "our DFT code", "structure_from": "r²SCAN+rVV10", "calculation": "the dielectric response", "qualified_as": {"TO phonon at Γ": "the highest polar mode's", "LO phonon at Γ": "the highest of several"}, "values": {"highest phonon at Γ with LO–TO splitting": 459, "TO phonon at Γ": 451, "LO phonon at Γ": 459}, "vCPU_hours": 0.31, "longest_run": "Our DFT code, r²SCAN DFPT permittivity and Born charges with their ground state (8 atoms, 5×5×5 k-mesh, 6×6×6 k-mesh for the field's response in a reduced basis, 10×10×10 k-mesh for the sum of the electric susceptibility): 82 s on 4 vCPUs (AMD EPYC)"}, {"method": "r²SCAN, harmonic", "program": "our DFT code", "structure_from": "r²SCAN", "calculation": "harmonic phonons", "values": {"highest phonon at Γ without LO–TO splitting": 452, "highest phonon at Γ with LO–TO splitting": 460}, "vCPU_hours": 5.0, "longest_run": "Our DFT code, r²SCAN single point (32 atoms, 32 k-points): 2.3 min on 16 vCPUs (Intel Xeon)"}, {"method": "SCAN", "program": "VASP 6.6.1", "structure_from": "SCAN", "calculation": "lattice dynamics at Γ", "values": {"highest phonon at Γ without LO–TO splitting": 455}}], "functionals with a Hubbard U": [{"method": "PBE+U", "program": "our DFT code", "structure_from": "PBE+U", "calculation": "lattice dynamics at Γ", "values": {"highest phonon at Γ without LO–TO splitting": 436}, "vCPU_hours": 0.094, "longest_run": "Our DFT code, PBE+U DFPT Γ-point phonons with their ground state (8 atoms, 128 k-points): 85 s on 4 vCPUs (AMD EPYC)"}, {"method": "PBE+U", "program": "our DFT code", "structure_from": "PBE+U", "calculation": "the dielectric response", "qualified_as": {"TO phonon at Γ": "the highest polar mode's", "LO phonon at Γ": "the highest of several"}, "values": {"highest phonon at Γ with LO–TO splitting": 444, "TO phonon at Γ": 436, "LO phonon at Γ": 444}, "vCPU_hours": 0.11, "longest_run": "Our DFT code, PBE+U DFPT Γ-point phonons, permittivity and Born charges with their ground state (8 atoms, 128 k-points, 128-point k-mesh for the field's response in a reduced basis, 432-point k-mesh for the sum of the electric susceptibility): 99 s on 4 vCPUs (AMD EPYC)", "notes_on_the_results": {"notes": ["In PBE+U, whose gaps are usually too narrow, the least direct gap is only 1.43 eV, so ε∞, which screens the LO–TO splitting, may be too large."]}}], "hybrid functionals": [{"method": "B3LYP", "program": "our DFT code", "structure_from": "B3LYP", "calculation": "lattice dynamics at Γ", "values": {"highest phonon at Γ without LO–TO splitting": 445}, "vCPU_hours": 1.3, "longest_run": "Our DFT code, B3LYP DFPT Γ-point phonons with their ground state (8 atoms, 54 k-points): 3.2 min on 16 vCPUs (AMD EPYC)"}, {"method": "B3LYP", "program": "our DFT code", "structure_from": "B3LYP", "calculation": "the dielectric response", "qualified_as": {"TO phonon at Γ": "the highest polar mode's", "LO phonon at Γ": "the highest of several"}, "values": {"highest phonon at Γ with LO–TO splitting": 458, "TO phonon at Γ": 445, "LO phonon at Γ": 458}, "vCPU_hours": 2.0, "longest_run": "Our DFT code, B3LYP DFPT Γ-point phonons with their ground state (8 atoms, 54 k-points): 3.2 min on 16 vCPUs (AMD EPYC)"}, {"method": "HSE06", "program": "our DFT code", "structure_from": "HSE06", "calculation": "lattice dynamics at Γ", "values": {"highest phonon at Γ without LO–TO splitting": 463}, "vCPU_hours": 0.94, "longest_run": "Our DFT code, HSE06 DFPT Γ-point phonons with their ground state (8 atoms, 54 k-points): 2.4 min on 16 vCPUs (AMD EPYC)"}, {"method": "HSE06", "program": "our DFT code", "structure_from": "HSE06", "calculation": "the dielectric response", "qualified_as": {"TO phonon at Γ": "the highest polar mode's", "LO phonon at Γ": "the highest of several"}, "values": {"highest phonon at Γ with LO–TO splitting": 476, "TO phonon at Γ": 463, "LO phonon at Γ": 476}, "vCPU_hours": 1.4, "longest_run": "Our DFT code, HSE06 DFPT Γ-point phonons with their ground state (8 atoms, 54 k-points): 2.4 min on 16 vCPUs (AMD EPYC)"}, {"method": "HSE06+D3", "program": "our DFT code", "structure_from": "HSE06+D3", "calculation": "lattice dynamics at Γ", "values": {"highest phonon at Γ without LO–TO splitting": 467}, "vCPU_hours": 0.94, "longest_run": "Our DFT code, HSE06+D3 DFPT Γ-point phonons with their ground state (8 atoms, 54 k-points): 2.7 min on 16 vCPUs (AMD EPYC)"}, {"method": "HSE06+D3", "program": "our DFT code", "structure_from": "HSE06+D3", "calculation": "the dielectric response", "qualified_as": {"TO phonon at Γ": "the highest polar mode's", "LO phonon at Γ": "the highest of several"}, "values": {"highest phonon at Γ with LO–TO splitting": 478, "TO phonon at Γ": 467, "LO phonon at Γ": 478}, "vCPU_hours": 2.0, "longest_run": "Our DFT code, HSE06 DFPT permittivity and Born charges with their ground state (8 atoms, 32 k-points, 32-point k-mesh for the field's response in a reduced basis, 6×6×6 k-mesh for the sum of the electric susceptibility, 3×3×3 k-mesh for the exact exchange in that response): 3.3 min on 16 vCPUs (AMD EPYC)"}, {"method": "HSEsol", "program": "our DFT code", "structure_from": "HSEsol", "calculation": "lattice dynamics at Γ", "values": {"highest phonon at Γ without LO–TO splitting": 473}, "vCPU_hours": 1.1, "longest_run": "Our DFT code, HSEsol DFPT Γ-point phonons with their ground state (8 atoms, 54 k-points): 3.1 min on 16 vCPUs (AMD EPYC)"}, {"method": "HSEsol", "program": "our DFT code", "structure_from": "HSEsol", "calculation": "the dielectric response", "qualified_as": {"TO phonon at Γ": "the highest polar mode's", "LO phonon at Γ": "the highest of several"}, "values": {"highest phonon at Γ with LO–TO splitting": 484, "TO phonon at Γ": 473, "LO phonon at Γ": 484}, "vCPU_hours": 2.4, "longest_run": "Our DFT code, HSEsol DFPT permittivity and Born charges with their ground state (8 atoms, 32 k-points, 32-point k-mesh for the field's response in a reduced basis, 600-point k-mesh for the sum of the electric susceptibility, 3×3×3 k-mesh for the exact exchange in that response): 4.5 min on 16 vCPUs (AMD EPYC)"}, {"method": "PBE0", "program": "our DFT code", "structure_from": "PBE0", "calculation": "lattice dynamics at Γ", "values": {"highest phonon at Γ without LO–TO splitting": 465}, "vCPU_hours": 0.91, "longest_run": "Our DFT code, PBE0 DFPT Γ-point phonons with their ground state (8 atoms, 54 k-points): 2.6 min on 16 vCPUs (AMD EPYC)"}, {"method": "PBE0", "program": "our DFT code", "structure_from": "PBE0", "calculation": "the dielectric response", "qualified_as": {"TO phonon at Γ": "the highest polar mode's", "LO phonon at Γ": "the highest of several"}, "values": {"highest phonon at Γ with LO–TO splitting": 477, "TO phonon at Γ": 465, "LO phonon at Γ": 477}, "vCPU_hours": 1.2, "longest_run": "Our DFT code, PBE0 DFPT Γ-point phonons with their ground state (8 atoms, 54 k-points): 2.6 min on 16 vCPUs (AMD EPYC)"}, {"method": "r²SCAN0", "program": "our DFT code", "structure_from": "r²SCAN0", "calculation": "lattice dynamics at Γ", "values": {"highest phonon at Γ without LO–TO splitting": 472}, "vCPU_hours": 1.2, "longest_run": "Our DFT code, r²SCAN0 DFPT Γ-point phonons with their ground state (8 atoms, 54 k-points): 3.0 min on 16 vCPUs (AMD EPYC)"}, {"method": "r²SCAN0", "program": "our DFT code", "structure_from": "r²SCAN0", "calculation": "the dielectric response", "qualified_as": {"TO phonon at Γ": "the highest polar mode's", "LO phonon at Γ": "the highest of several"}, "values": {"highest phonon at Γ with LO–TO splitting": 486, "TO phonon at Γ": 472, "LO phonon at Γ": 486}, "vCPU_hours": 2.2, "longest_run": "Our DFT code, r²SCAN0 DFPT Γ-point phonons with their ground state (8 atoms, 54 k-points): 4.1 min on 16 vCPUs (AMD EPYC)"}, {"method": "r²SCANh", "program": "our DFT code", "structure_from": "r²SCANh", "calculation": "lattice dynamics at Γ", "values": {"highest phonon at Γ without LO–TO splitting": 461}, "vCPU_hours": 1.1, "longest_run": "Our DFT code, r²SCANh DFPT Γ-point phonons with their ground state (8 atoms, 54 k-points): 3.4 min on 16 vCPUs (AMD EPYC)"}, {"method": "r²SCANh", "program": "our DFT code", "structure_from": "r²SCANh", "calculation": "the dielectric response", "qualified_as": {"TO phonon at Γ": "the highest polar mode's", "LO phonon at Γ": "the highest of several"}, "caution": "Some of these results are doubtful; see the notes after them.", "values": {"highest phonon at Γ with LO–TO splitting": 471, "TO phonon at Γ": 461, "LO phonon at Γ": 471}, "vCPU_hours": 1.4, "longest_run": "Our DFT code, r²SCANh DFPT Γ-point phonons with their ground state (8 atoms, 54 k-points): 3.2 min on 16 vCPUs (AMD EPYC)", "notes_on_the_results": {"notes": ["The field's k-mesh was a little too coarse. So the response is corrected by two thirds of the change that r²SCAN shows from that mesh to a converged one, since HSE06's electronic permittivity changed by about that share in our tests."]}}]}, "without_a_value": [{"methods": ["lattice dynamics at Γ, on r²SCAN-L in VASP"], "why": "It gave no result. The electrons did not reach self-consistency in VASP."}]}